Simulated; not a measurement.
{"formula": "AgBiSe2", "space_group": "P-3m1", "property": "refractive index and optical absorption", "method": {"name": "r²SCAN+rVV10 by independent particles, moved to HSE06's gap, without excitons, local fields, phonons or spin–orbit coupling", "program": "dft", "known_error": "In our tests on 54 crystals with direct gaps over 1.2 eV, it missed the refractive index measured below the gap by 3% on average, while Abbe numbers were about a quarter too high, and absorption near the edge was often only half the measured."}, "notes": ["The onsets share the error of HSE06's gap. In our tests on 56 compounds of Tl, Pb or Bi, HSE06 without spin–orbit coupling missed the measured gap by 0.5 eV on average, and was usually too wide.", "Coordinates of k are in the reciprocal axes of the conventional cell.", "The remaining notes are on the crystal's structure and ground state.", "A crystal with this formula and space group has been made, but this one began from another, predicted structure, and needn't have the same arrangement of atoms.", "r²SCAN+rVV10 puts Cu's and Ag's filled d levels too high, so such a compound's gap is typically 0.6 to 1.1 eV too narrow, and can close.", "With spin–orbit coupling a gap in r²SCAN+rVV10 is usually too narrow, so it needn't be nearer the real one than the gap without."], "caution": "Some of these results are doubtful; see the notes after them.", "values": {"refractive_index_at_long_wavelengths": 4.14, "electronic_permittivity": 17.1, "refractive_index_at_589_nm": 5.5, "refractive_index_at_589_nm_by_polarisation": {"across c": 5.69, "along c": 5.14}, "birefringence_at_long_wavelengths": 0.007, "birefringence_at_589_nm": 0.554, "abbe_number": null, "onset_of_direct_absorption_at_1_per_μm_eV": 1.39, "onset_above_band_gap_eV": 0.55, "onset_of_direct_absorption_at_10_per_μm_eV": 1.76, "direct_absorption_at_589_nm_per_μm": 49, "efficiency_of_an_ideal_solar_cell_0.5_μm_thick_by_direct_absorption_percent": 16.4}, "structure": {"cell": {"a": 4.105, "c": 6.785}, "sites": [["Ag", "1a", 0, 0, 0], ["Bi", "1b", 0, 0, 0.5], ["Se", "2d", "1/3", "2/3", 0.2376]], "relaxed_in": "r²SCAN+rVV10", "starting_structure": "a calculated one from the Alexandria database"}, "ground_state": {"method": "r²SCAN+rVV10", "program": "dft", "energy_above_hull_meV_per_atom": 27, "magnetic_order": "none"}, "notes_on_the_results": {"notes": ["Every transition is moved up by 0.28 eV, which makes the least direct gap 1.37 eV, as in HSE06. The band gap in HSE06 is 0.83 eV, and without phonons nothing is absorbed between the two.", "The transition across r²SCAN+rVV10's least direct gap, at a point near k = (0, 0.19, 0.22), is allowed: its Kane energy 2|p|²/m is 2.21 eV, as a mean over polarisations (2.9 across c and 0.82 along c).", "The polarisations' onsets lie close together: their spread, from where one reaches 1 per μm to where all do, is 0.04 eV.", "Up to 8 eV, the mean ε₂, smoothed by 0.1 eV, has peaks of 25 at 2.2 eV, 36 at 3.1 eV and 6.7 at 7.2 eV.", "Light of 589 nm lies above the direct gap, so the index there is the real part of a complex one, which we haven't tested and which can change fast with the wavelength. The mean index doesn't rise from 656 nm to 486, where it is 5.83 and 4.23, so it has no Abbe number.", "Sunlight (AM1.5G) offers 52.8 mA/cm² above the band gap of 0.83 eV, of which a film 500 nm thick on a mirror, with no reflection at its front, absorbs 33.3 by direct transitions. With only the radiative loss of a perfect absorber with that gap, a film's efficiency would be 16.4%. With so indirect a gap a real film also absorbs with a phonon's help, as silicon does, and could be far more efficient.", "Spin–orbit coupling, which is left out, narrows the least direct gap by 0.37 eV, and may move the onsets by as much. A solar cell's efficiency could be far from this one.", "The remaining notes are on the crystal's structure and ground state.", "The crystal lies 27 meV per atom above another structure of this formula, one from the Materials Project in space group R-3m."]}, "run_times": {"this_property": ["HSE06 single point with band energies (4 atoms, 196 k-points, bands at 8 k-points): 19 s on 16 vCPUs (AMD EPYC).", "HSE06 single point (4 atoms, 196 k-points): 13 s on 16 vCPUs (AMD EPYC).", "r²SCAN+rVV10 single point with independent-particle optics (4 atoms, 450 k-points, 52 bands, k·p interpolation between the k-points): 23 s on 4 vCPUs (AMD EPYC).", "r²SCAN+rVV10 single point with independent-particle optics (4 atoms, 450 k-points, 1 k-point for the optics, 7 empty bands): 12 s on 4 vCPUs (AMD EPYC).", "Together these used 11 vCPU-minutes."]}}